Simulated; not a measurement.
{"formula": "Sr2YMg9", "space_group": "R-3m", "property": "optical response and colour of a metal", "method": {"name": "r²SCAN", "program": "dft", "known_error": "In our tests on 21 metals, its reflectance near 633 nm missed the measured one by 4 percentage points in the median, but by 19 to 28 in copper, TiN and AuAl₂, and in an earlier test by 38 in VN."}, "notes": ["The spectrum is that of independent particles, without local fields or spin–orbit coupling. The free electrons' damping isn't calculated, but taken as 0.1 eV. The transitions between bands are smeared by 0.1 eV, and their lifetimes, which would smooth peaks and dips, are left out.", "A reflectance is a flat surface's at normal incidence, and the colour is that of its mirror reflection in daylight. They and ε are means over polarisations. The film is free-standing and has that mean ε, and the sunlight is AM1.5G. The sphere is far smaller than the wavelength, and a value for a range is a mean over photon energy. The dip is the lowest clear local minimum from 390 to 750 nm, and its place is only rough.", "The lowest plasmon is taken as the first energy at which ε₁ rises through zero with an ε₂ under 2, or under 5 if that zero is sharp. The strongest peak of energy loss can lie far higher. Over 8 eV ε₁ often grazes zero, so the plasmon can be many eV wide, and another zero could have counted. Its energy hasn't been tested against measurement."], "values": {"unscreened_plasma_energy_of_free_electrons_eV": 4.18, "least_unscreened_plasma_energy_over_polarisations_eV": 4.08, "polarisation_of_plasmon_and_onset": "none, as they are those of the mean ε", "lowest_plasmon_eV": 10.11, "interband_onset_eV": null, "reflectance_percent": {"450 nm": 64, "550 nm": 63, "633 nm": 62, "650 nm": 62}, "permittivity_at_633_nm": {"ε1": -8.1, "ε2": 14}, "dip_in_reflectance": {"wavelength_nm": 480, "reflectance_percent": 61}, "interband_ε2": {"0.5 eV": 81, "0.75 eV": 63, "1 eV": 40, "1.25 eV": 19, "1.5 eV": 12, "2 eV": 14, "3 eV": 8.0, "5 eV": 1.8}, "plasmonic_quality_−ε1/ε2_at_633_nm": 0.57, "colour_CIELAB": {"L*": 83, "a*": 1, "b*": -1, "C*": 1}, "sunlight_absorbed_by_an_opaque_piece_percent": 29, "daylight_through_a_10_nm_film_percent": 30, "width_of_hyperbolic_range_eV": 0.0, "absorption_of_a_small_sphere_in_water_um2_per_um3": {"400 to 700 nm": 20, "700 to 1350 nm": 5.1}, "mean_interband_ε2_from_800_to_2500_nm": 41}, "structure": {"cell": {"a": 6.229, "c": 29.966}, "sites": [["Sr", "6c", 0, 0, 0.1402], ["Y", "3a", 0, 0, 0], ["Mg", "3b", 0, 0, 0.5], ["Mg", "6c", 0, 0, 0.3336], ["Mg", "18h", 0.166, 0.834, 0.2531]], "relaxed_in": "r²SCAN", "starting_structure": "a calculated one from the Alexandria database"}, "ground_state": {"method": "r²SCAN", "program": "dft", "energy_above_hull_meV_per_atom": 50, "magnetic_order": "none"}, "notes_on_the_results": {"notes": ["The free electrons' plasma energy is 4.18 eV (4.1 across c and 4.4 along c). With the transitions between bands, the lowest plasmon lies at 10.11 eV, where the mean ε₁ rises through zero and ε₂, with the free electrons' part, is 0.15.", "The mean ε₂ of the transitions between bands is already over 1 at 0.3 eV, the lowest energy that is looked at, so no onset is given. A clear window, in which it stays under 1 just above the plasmon, is looked for only where the plasmon lies under 5 eV.", "At 633 nm, depending on the polarisation, it reflects 64% across c and 57% along c, a contrast of 8 points by the unrounded values.", "The absorption of a small sphere of it in water has no strong, clear peak between 0.5 and 5 eV, but rises to 307 μm² per μm³ by 5 eV. The sphere's plasmon needs ε₁ near −3.5 and a small ε₂."]}, "run_times": {"this_property": ["r²SCAN single point with independent-particle optics (12 atoms, 196 k-points, 171 bands, k·p interpolation between the k-points): 2.0 min on 4 vCPUs (AMD EPYC)."]}}